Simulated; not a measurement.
{"formula": "Fr2Na3I5", "space_group": "C2/m", "property": "electric field gradients and quadrupole couplings", "method": {"name": "r²SCAN+rVV10", "program": "dft", "known_error": "In our tests on 74 crystals, 83 quadrupole couplings of various elements lay typically 10% from the measured ones, and within 25% four times in five, though small ones can be far off."}, "notes": ["The gradients are for atoms at rest. Vzz is the tensor's principal value of largest size. A coupling is the size of eQVzz/h, for the isotope's tabulated quadrupole moment Q (Stone, IAEA, INDC(NDS)-0833, 2021). A site's number counts its element's sites in the structure's order.", "Spin–orbit coupling is left out, which can move the gradients at and beside I. In our tests it moved some heavy elements' by next to nothing, and Bi's in Bi₂Se₃ by over half.", "We haven't compared a gradient at Fr with measurement, so the known error doesn't cover it.", "The remaining notes are on the crystal's structure and ground state.", "Nearly all the compounds of Fr from which the hull is built are copies of like elements' compounds, so a missing competing phase is likelier than usual.", "The gap of a halide in r²SCAN+rVV10 is typically 25 to 35% too narrow, by our tests.", "With spin–orbit coupling a gap in r²SCAN+rVV10 is usually too narrow, so it needn't be nearer the real one than the gap without."], "caution": "Some of these results are doubtful; see the notes after them.", "values": {"sites": {"Fr": {"Vzz_1e21_V_per_m2": -5.0, "asymmetry": 0.15}, "Na1": {"Vzz_1e21_V_per_m2": -0.28, "asymmetry": 0.98, "isotope": "23Na", "quadrupole_coupling_size_MHz": 0.709, "highest_NQR_line_MHz": 0.407}, "Na2": {"Vzz_1e21_V_per_m2": -0.21, "asymmetry": 0.14, "isotope": "23Na", "quadrupole_coupling_size_MHz": 0.529, "highest_NQR_line_MHz": 0.266}, "I1": {"Vzz_1e21_V_per_m2": 8.87, "asymmetry": 0.5, "Vzz_axis": "towards a neighbouring Na", "isotope": "127I", "quadrupole_coupling_size_MHz": 147, "highest_NQR_line_MHz": 42.3}, "I2": {"Vzz_1e21_V_per_m2": 1.05, "asymmetry": 0.77, "Vzz_axis": "at 68° to its shortest bond (to Na)", "isotope": "127I", "quadrupole_coupling_size_MHz": 17.5, "highest_NQR_line_MHz": 4.8}, "I3": {"Vzz_1e21_V_per_m2": -3.25, "asymmetry": 0.94, "Vzz_axis": "at 72° to its shortest bond (to Na)", "isotope": "127I", "quadrupole_coupling_size_MHz": 54.1, "highest_NQR_line_MHz": 14.5}}}, "structure": {"cell": {"a": 17.326, "b": 4.941, "c": 12.301, "beta": 124.74}, "sites": [["Fr", "4i", 0.1745, 0, 0.7701], ["Na", "2a", 0, 0, 0], ["Na", "4i", 0.3845, 0, 0.6214], ["I", "2d", 0, 0.5, 0.5], ["I", "4i", 0.1887, 0, 0.3142], ["I", "4i", 0.4236, 0, 0.0884]], "relaxed_in": "r²SCAN+rVV10", "starting_structure": "a guess, made by putting other elements into another crystal's structure, with its cell estimated from like compounds, by learned potentials and a fit to DFT's volumes"}, "ground_state": {"method": "r²SCAN+rVV10", "program": "dft", "energy_above_hull_meV_per_atom": 40, "magnetic_order": "none"}, "notes_on_the_results": {"notes": ["By Löwdin's projections, I1's p orbital along the axis of Vzz holds 1.88 electrons, and the two across it 1.93 each on average; I2's p orbital along the axis of Vzz holds 1.91 electrons, and the two across it 1.91 each on average; I3's p orbital along the axis of Vzz holds 1.92 electrons, and the two across it 1.91 each on average. These counts move charge from anions to cations, so they compare only between sites with like neighbours, and to about 0.03 electron. In our tests an imbalance of under 0.2 electron followed the gradient poorly.", "Where the asymmetry is near 1, Vzz's sign and axis say little."]}, "run_times": {"this_property": ["r²SCAN+rVV10 single point with electric field gradients (10 atoms, 108 k-points): 20 s on 16 vCPUs (Intel Xeon).", "r²SCAN+rVV10 single point (10 atoms, 108 k-points): 22 s on 16 vCPUs (Intel Xeon).", "Together these used 11 vCPU-minutes."]}}